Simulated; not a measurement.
{"formula": "C20H22F4O6S2", "space_group": "C2", "property": "band gap under pressure", "method": {"name": "r²SCAN+rVV10, from cells of slightly less and more volume with the shape and atoms relaxed, at 0 K", "program": "dft", "known_error": "In our tests of r²SCAN on nine mostly stiff crystals without moments, the gap's dE/d ln V was on average 1.0 eV from the measured one and its dE/dP 7 meV per GPa, though a soft crystal's error per GPa can be many times that."}, "notes": ["Its molecules, chains or layers are only weakly bound to one another, so the modulus, and any slope per GPa, is rough.", "The remaining notes are on the crystal's structure and ground state.", "In a crystal of molecules, the gap in r²SCAN+rVV10 was typically 35 to 45% narrower than by G₀W₀ in our tests."], "caution": "Some of these results are doubtful; see the notes after them.", "structure": {"cell": {"a": 24.088, "b": 5.489, "c": 7.87, "beta": 96.44}, "sites": [["C", "4c", 0.0099, -0.0184, 0.0947], ["C", "4c", 0.0438, 0.2035, 0.1533], ["C", "4c", 0.0688, 0.1819, 0.3367], ["C", "4c", 0.159, 0.4053, 0.6645], ["C", "4c", 0.169, 0.1893, 0.7551], ["C", "4c", 0.1735, 0.7216, 0.1353], ["C", "4c", 0.2027, 0.5609, 0.6349], ["C", "4c", 0.2236, 0.1315, 0.8181], ["C", "4c", 0.2318, 0.7849, 0.2073], ["C", "4c", 0.2432, 1, 0.3007], ["H", "4c", 0.0176, 0.3654, 0.1386], ["H", "4c", 0.0257, 0.9666, 0.831], ["H", "4c", 0.0383, 0.1109, 0.4158], ["H", "4c", 0.1056, 0.0646, 0.349], ["H", "4c", 0.1346, 0.0711, 0.777], ["H", "4c", 0.1496, 0.6488, 0.2339], ["H", "4c", 0.1509, 0.8817, 0.0826], ["H", "4c", 0.1731, 0.583, 0.0357], ["H", "4c", 0.1942, 0.7301, 0.5661], ["H", "4c", 0.2093, 0.124, 0.3202], ["H", "4c", 0.2319, 0.965, 0.8905], ["O", "4c", 0.0523, 0.3392, 0.6714], ["O", "4c", 0.0847, 0.4268, 0.3921], ["O", "4c", 0.0858, 0.7491, 0.5953], ["S", "4c", 0.0903, 0.489, 0.5904], ["F", "4c", 0.0428, 0.773, 0.1276], ["F", "4c", 0.0872, 0.2348, 0.0499]], "relaxed_in": "r²SCAN+rVV10", "starting_structure": "a measured one from the Crystallography Open Database"}, "values": {"gap_slope_with_pressure_meV_per_GPa": -71.7, "gap_slope_with_log_volume_eV": 0.95, "least_direct_gap_slope_with_log_volume_eV": 0.79, "hydrostatic_bulk_modulus_GPa": 13.3}, "ground_state": {"method": "r²SCAN+rVV10", "program": "dft", "energy_above_hull_meV_per_atom": 248, "band_gap_eV": 4.44, "magnetic_order": "none"}, "notes_on_the_results": {"notes": ["With 2% less and more volume (steps of 0.02 in ln V), and the shape and atoms relaxed, the pressure changes by +0.29 and −0.24 GPa, which is a bulk modulus of 13.3 GPa. Each 1% of volume changes a by 0.29%, b by 0.37% and c by 0.39%, and the angles too.", "The r²SCAN+rVV10 gap changes by −19 meV when squeezed and by +19 meV when stretched, so dE/d ln V is 0.95 eV and dE/dP is −71.7 meV per GPa.", "The least direct gap changes by −16 meV when squeezed and by +16 meV when stretched, so its dE/d ln V is 0.79 eV and its dE/dP is −59.2 meV per GPa.", "A slope of under 1 eV in the volume is within the method's error, so even its sign is unsure.", "The remaining notes are on the crystal's structure and ground state.", "Its volume ends 7% smaller than in the measured structure from which it began. The calculation leaves out thermal and zero-point expansion."]}, "run_times": {"this_property": ["r²SCAN+rVV10 relaxation in a fixed cell, 9 runs (54 atoms, 80 k-points): from 30 s (1 step) to 3.5 min (9 steps) on 16 vCPUs, summing to 11 min.", "r²SCAN+rVV10 single point with band energies, 3 runs (54 atoms, 25 k-points, bands at 26 k-points): 11 to 13 s each on 16 vCPUs (AMD EPYC), summing to 35 s.", "Together these used 3.1 vCPU-hours."]}}